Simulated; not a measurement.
{"formula": "V3O7", "space_group": "C2/c", "property": "band gap", "method": {"name": "HSE06, without phonons or spin–orbit coupling", "program": "dft", "known_error": "In our tests on seven magnetic oxides of Ti or V, HSE06's gap was 0.9 to 2.2 eV wider than the measured one."}, "notes": ["HSE06 can hold up moments and open a false gap in a compound that is really a metal, as many with one d electron or a mixed valence are.", "Coordinates of k are in the reciprocal axes of the conventional cell.", "The remaining notes are on the crystal's structure and ground state.", "r²SCAN+U can choose the wrong magnetic order, or give one to a crystal that really has none.", "A U can give moments to a compound with one d electron that really has none, as it does the metal SrVO₃, and VO₂, whose ions really pair."], "caution": "The crystal's structure or ground state is in some doubt; see the notes after the results.", "values": {"band_gap_eV": 2.2, "gap_type": "direct", "valence_top_at": "zone-boundary point k = (1, 0, 0)", "conduction_bottom_at": "zone-boundary point k = (1, 0, 0)", "least_direct_gap_eV": 2.2, "sizes_of_the_largest_moments_within_atomic_spheres_μB": {"V": 0.71, "O": 0.11}}, "structure": {"cell": {"a": 22.075, "b": 3.654, "c": 18.294, "beta": 95.71}, "sites": [["V", "4e", 0, 0.1915, 0.25], ["V", "8f", 0.0315, 0.2514, 0.4445], ["V", "8f", 0.1614, 0.2544, 0.2542], ["V", "8f", 0.1702, 0.2454, 0.6241], ["V", "8f", 0.195, 0.186, 0.4404], ["O", "4e", 0, 0.7455, 0.25], ["O", "8f", 0.0026, 0.2481, 0.1405], ["O", "8f", 0.0238, 0.2501, 0.9744], ["O", "8f", 0.0891, 0.251, 0.2668], ["O", "8f", 0.1019, 0.2442, 0.5906], ["O", "8f", 0.1058, 0.2461, 0.4362], ["O", "8f", 0.1722, 0.2467, 0.7311], ["O", "8f", 0.183, 0.2536, 0.1529], ["O", "8f", 0.1929, 0.2603, 0.9396], ["O", "8f", 0.204, 0.2517, 0.3349], ["O", "8f", 0.2137, 0.2528, 0.5483]], "relaxed_in": "r²SCAN+U (U = 1 eV on V)", "starting_structure": "a calculated one from the Materials Project"}, "ground_state": {"method": "r²SCAN+U", "program": "dft", "energy_above_hull_meV_per_atom": 0, "band_gap_eV": 0.84, "magnetic_order": "ferromagnetic", "kind_of_order_is_decided_in_this_method": false}, "notes_on_the_results": {"notes": ["Both edges belong to the majority spin.", "The remaining notes are on the crystal's structure and ground state.", "The magnetic order is undecided, since the lowest states are too close to rank with confidence.", "The gap depends on the order: in r²SCAN+U and on the same k-points, another state, with opposed spins and no net moment, has a gap that is 0.07 eV wider."]}, "run_times": {"this_property": ["HSE06 single point with band energies (60 atoms, 12 k-points, bands at 1 k-point, spin-polarised): 2.1 min on 32 vCPUs (AMD EPYC)."]}}